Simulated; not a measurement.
{"formula": "K6AgBr5", "space_group": "C2/m", "property": "effective masses", "method": {"name": "r²SCAN+rVV10 without spin–orbit coupling or phonons, as the bare bands' conductivity masses, averaged over each edge's carriers at 300 K", "program": "The DFT code and BoltzTraP2 26.3.1", "known_error": "We have no test on bands as narrow as its holes', whose masses depend strongly on the functional, and whose real carriers often hop as small polarons, while in our tests the electrons' masses of 12 semiconductors were 8% off HSE06's."}, "notes": ["A carrier's mass is the harmonic mean over directions.", "The distance to the next band is the least at one k-point, among the states within 0.1 eV of the edge.", "Coordinates of k are in the reciprocal axes of the conventional cell.", "The remaining notes are on the crystal's structure and ground state.", "r²SCAN+rVV10 puts Cu's and Ag's filled d levels too high, so such a compound's gap is typically 1 to 2 eV too narrow, and can close."], "structure": {"cell": {"a": 8.071, "b": 13.977, "c": 8.068, "beta": 109.48}, "sites": [["K", "4i", 0.2561, 0, 0.7464], ["K", "8j", 0.245, 0.3296, 0.7463], ["Ag", "2a", 0, 0, 0], ["Br", "2d", 0, 0.5, 0.5], ["Br", "4g", 0, 0.3332, 0], ["Br", "4h", 0, 0.1647, 0.5]], "relaxed_in": "r²SCAN+rVV10", "starting_structure": "a calculated one from the Alexandria database"}, "values": {"electron_mass_mₑ": 1.3, "electron_masses_by_direction_mₑ": {"at 19° from the normal to the ab plane": 1.0, "at 19° from a": 1.4, "along b": 1.7}, "electron_density_of_states_mass_mₑ": 2.4, "effective_density_of_conduction_states_at_300_K_per_cm3": 9.4e+19, "conduction_bottom_at": "zone-boundary point k = (0, 0, 0.5)", "distance_to_the_next_conduction_band_eV": 0.24, "hole_mass_mₑ": 8.9, "hole_masses_by_direction_mₑ": {"at 2° from [101]": 6.5, "at 2° from [10−1]": 10, "along b": 11}, "hole_density_of_states_mass_mₑ": 11, "effective_density_of_valence_states_at_300_K_per_cm3": 9.4e+20, "valence_top_at": "zone-boundary point k = (0, 1, 0.5)", "distance_to_the_next_valence_band_eV": 2.18}, "ground_state": {"method": "r²SCAN+rVV10", "program": "dft", "energy_above_hull_meV_per_atom": 59, "magnetic_order": "none"}, "run_times": {"this_property": ["r²SCAN+rVV10 single point with band energies, 5 runs (12 atoms, 3×3×3 k-mesh): from 8 s (bands at 39 k-points) to 34 s (bands at 320 k-points) on 16 vCPUs (Intel Xeon), summing to 1.9 min.", "r²SCAN+rVV10 single point with band energies (12 atoms, 3×3×3 k-mesh, bands at 16 k-points): 20 s on 4 vCPUs (Intel Xeon).", "BoltzTraP2, band interpolation and Boltzmann transport (12 atoms, 4 bands, 555 irreducible k-points): 35 s on 4 vCPUs (AMD EPYC).", "Together these used 35 vCPU-minutes."]}}